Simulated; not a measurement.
{"formula": "Cs6NiSi2S8", "space_group": "P-1", "property": "band gap", "method": {"name": "HSE06, without phonons or spin–orbit coupling, but for the values that name the coupling", "program": "dft", "known_error": "In our tests on eight compounds of Cr, Fe, Co or Ni without moments, HSE06's gap was always wider than the measured one, by 0.5 to 2.3 eV, about as much as it lay above plain r²SCAN's."}, "structure": {"cell": {"a": 7.482, "b": 8.169, "c": 9.521, "alpha": 88.12, "beta": 89.63, "gamma": 73.02}, "sites": [["Cs", "2i", 0.1892, 0.1805, 0.519], ["Cs", "2i", 0.2608, 0.2825, 0.0222], ["Cs", "2i", 0.339, 0.6364, 0.347], ["Ni", "1a", 0, 0, 0], ["Si", "2i", 0.2138, 0.7552, 0.7763], ["S", "2i", 0.0269, 0.0217, 0.23], ["S", "2i", 0.1554, 0.5367, 0.7001], ["S", "2i", 0.2327, 0.7545, 0.0011], ["S", "2i", 0.4467, 0.7993, 0.675]], "relaxed_in": "r²SCAN+rVV10", "starting_structure": "a guess, made by putting other elements into another crystal's structure, and relaxing or resizing it with learned potentials"}, "values": {"band_gap_eV": 3.09, "gap_type": "direct", "valence_top_at": "Γ", "conduction_bottom_at": "Γ", "least_direct_gap_eV": 3.09, "band_gap_with_spin_orbit_eV": 3.08}, "ground_state": {"method": "r²SCAN+rVV10", "program": "dft", "energy_above_hull_meV_per_atom": 4, "band_gap_eV": 1.47, "magnetic_order": "none"}, "notes_on_the_results": {"notes": ["The gap with spin–orbit coupling is HSE06's, less the 0.01 eV that the coupling takes from the gap in r²SCAN on this structure."]}, "run_times": {"this_property": ["HSE06 single point with band energies (17 atoms, 24 k-points, bands at 4 k-points): 28 s on 32 vCPUs (AMD EPYC).", "r²SCAN single point (17 atoms, 3×3×3 k-mesh): 18 s on 4 vCPUs (AMD EPYC).", "r²SCAN single point (17 atoms, 72 k-points): 12 s on 16 vCPUs (AMD EPYC).", "r²SCAN single point with band energies, 2 runs (17 atoms, 3×3×3 k-mesh): 12 s (bands at 36 k-points) and 15 s (bands at 106 k-points) on 16 vCPUs (AMD EPYC).", "r²SCAN+SOC single point with band energies (17 atoms, 3×3×3 k-mesh, with a search for the band edges over many further k-points): 28 s on 16 vCPUs (AMD EPYC).", "Together these used 34 vCPU-minutes.", "Of these, the runs added for a study of the band edges with spin–orbit coupling (methods run: r²SCAN, r²SCAN+SOC) used 19 vCPU-minutes.", "A calculation may also rest on runs that weren't added for it."]}}